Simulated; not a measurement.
{"formula": "Mg6SeS5", "space_group": "C2/m", "property": "band gap under pressure", "method": {"name": "r²SCAN, from cells of slightly less and more volume with the shape and atoms relaxed, at 0 K", "program": "dft", "known_error": "In our tests of r²SCAN on nine mostly stiff crystals without moments, the gap's dE/d ln V was on average 1.0 eV from the measured one and its dE/dP 7 meV per GPa, though a soft crystal's error per GPa can be many times that."}, "notes": ["The remaining notes are on the crystal's structure and ground state.", "The gap in r²SCAN is typically 20 to 30% too narrow, by our tests."], "values": {"gap_slope_with_pressure_meV_per_GPa": 26.4, "gap_slope_with_log_volume_eV": -2.04, "least_direct_gap_slope_with_log_volume_eV": -2.5, "hydrostatic_bulk_modulus_GPa": 77.0}, "structure": {"cell": {"a": 6.431, "b": 11.138, "c": 6.429, "beta": 109.48}, "sites": [["Mg", "4i", 0.2569, 0, 0.7463], ["Mg", "8j", 0.245, 0.3293, 0.7474], ["Se", "2a", 0, 0, 0], ["S", "2d", 0, 0.5, 0.5], ["S", "4g", 0, 0.3336, 0], ["S", "4h", 0, 0.1667, 0.5]], "relaxed_in": "r²SCAN", "starting_structure": "a calculated one from the Alexandria database"}, "ground_state": {"method": "r²SCAN", "program": "dft", "energy_above_hull_meV_per_atom": 9, "band_gap_eV": 3.23, "magnetic_order": "none"}, "notes_on_the_results": {"notes": ["With 2% less and more volume (steps of 0.02 in ln V), and the shape and atoms relaxed, the pressure changes by +1.60 and −1.48 GPa, which is a bulk modulus of 77.0 GPa. Each 1% of volume changes a by 0.33%, b by 0.34% and c by 0.33%, and the angles too.", "The r²SCAN gap changes by +40 meV when squeezed and by −41 meV when stretched, so dE/d ln V is −2.04 eV and dE/dP is 26.4 meV per GPa.", "The least direct gap changes by +49 meV when squeezed and by −51 meV when stretched, so its dE/d ln V is −2.50 eV and its dE/dP is 32.4 meV per GPa."]}, "run_times": {"this_property": ["r²SCAN relaxation in a fixed cell, 7 runs (12 atoms, 192 k-points): from 8 s (1 step) to 42 s (3 steps) on 16 vCPUs, summing to 2.8 min.", "r²SCAN single point with band energies, 3 runs (12 atoms, 36 k-points, bands at 58 k-points): 8 to 9 s each on 4 vCPUs (AMD EPYC), summing to 25 s.", "Together these used 46 vCPU-minutes."]}}